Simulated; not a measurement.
{"series": "Loss of hmds from Ga(hmds)Z2 as a radical, in the gas", "what_changes": "the ligand Z, which stays", "about": "These values are gathered from the members' own records, and the series may have further members that aren't given here. A pair of members is compared in the methods that have both. The methods disagree on it if two put it in opposite orders, each by more than any stated margin, and it's otherwise too close to tell if one is within that margin. Signs are counted likewise. A percentage is null where the mean size is within the margin. Agreement between methods doesn't show that they're right.", "quantities": [{"quantity": "the reaction's enthalpy at 298 K, in kJ/mol", "methods_and_checks": ["Single points, in Gaussian bases, on PBE0-D3(BJ) structures, with shared vibrational and spin–orbit terms. CCSD(T) is in a triple-zeta basis, with MP2's correction to quadruple zeta. A member may never have been made. The check that follows covers only the members that are marked as within it. On 36 measured main-group bond enthalpies (nearly all to H, halogens or alkyls, and none of them to Ga or In), ωB97M-V is off by a mean of 10 kJ/mol (3.1%), and passes the marks that were set beforehand."], "members": [{"member": "GaH2(hmds) (Z = H)", "ωB97M-V": 401.5, "PBE0-D3(BJ)": 388.5, "r²SCAN-D4": 377.8, "ωB97M(2)": 413.4, "CCSD(T)": 416.5}, {"member": "GaMe2(hmds) (Z = Me)", "ωB97M-V": 404.4, "PBE0-D3(BJ)": 390.1, "r²SCAN-D4": 378.0, "ωB97M(2)": 413.6, "CCSD(T)": 417.4}, {"member": "GaCl2(hmds) (Z = Cl)", "ωB97M-V": 383.1, "PBE0-D3(BJ)": 370.7, "r²SCAN-D4": 357.0, "ωB97M(2)": 394.4, "CCSD(T)": 398.3}, {"member": "Ga(hmds)3 (Z = hmds, bis(trimethylsilyl)amido)", "ωB97M-V": 403.1, "PBE0-D3(BJ)": 386.6, "r²SCAN-D4": 361.1, "ωB97M(2)": 398.9}], "agreement": {"margin": 4.0, "all methods": {"on_each_member's_sign": {"agree": 4, "disagree": 0}, "on_each_pair's_order": {"agree": 3, "disagree": 0, "too_close_to_tell": 3}}, "PBE0-D3(BJ) against ωB97M-V": {"on_each_member's_sign": {"agree": 4, "disagree": 0}, "on_each_pair's_order": {"agree": 3, "disagree": 0, "too_close_to_tell": 3}, "mean_difference": -14.0, "mean_absolute_difference_as_percent_of_the_mean_size": 3.5, "mean_absolute_difference_in_changes_between_members_as_percent_of_their_mean_size": 20.8}, "r²SCAN-D4 against ωB97M-V": {"on_each_member's_sign": {"agree": 4, "disagree": 0}, "on_each_pair's_order": {"agree": 3, "disagree": 0, "too_close_to_tell": 3}, "mean_difference": -29.5, "mean_absolute_difference_as_percent_of_the_mean_size": 7.4, "mean_absolute_difference_in_changes_between_members_as_percent_of_their_mean_size": 84.3}, "ωB97M(2) against ωB97M-V": {"on_each_member's_sign": {"agree": 4, "disagree": 0}, "on_each_pair's_order": {"agree": 3, "disagree": 0, "too_close_to_tell": 3}, "mean_difference": 7.05, "mean_absolute_difference_as_percent_of_the_mean_size": 2.3, "mean_absolute_difference_in_changes_between_members_as_percent_of_their_mean_size": 76.9}, "CCSD(T) against ωB97M-V": {"on_each_member's_sign": {"agree": 3, "disagree": 0}, "on_each_pair's_order": {"agree": 2, "disagree": 0, "too_close_to_tell": 1}, "mean_difference": 14.4, "mean_absolute_difference_as_percent_of_the_mean_size": 3.6, "mean_absolute_difference_in_changes_between_members_as_percent_of_their_mean_size": 10.3}}}, {"quantity": "the length of the bond that breaks, in Å", "methods_and_checks": ["Relaxed in PBE0-D3(BJ), in the DFT code. On 33 measured gas-phase bond lengths, PBE0-D3(BJ) is off by a mean of 0.009 Å (0.5%), and passes the marks that were set beforehand."], "members": [{"member": "GaH2(hmds) (Z = H)", "PBE0-D3(BJ)": 1.839}, {"member": "GaMe2(hmds) (Z = Me)", "PBE0-D3(BJ)": 1.864}, {"member": "GaCl2(hmds) (Z = Cl)", "PBE0-D3(BJ)": 1.81}, {"member": "Ga(hmds)3 (Z = hmds, bis(trimethylsilyl)amido)", "PBE0-D3(BJ)": 1.854}]}]}